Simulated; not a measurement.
{"material": "Bi(0001) on ZrO₂(100) (polar orthorhombic hafnia structure)", "family": "metal films on oxides and halides", "design": {"metal": "Bi(0001)", "substrate": "o-ZrO2(100)"}, "interface": "Bi(0001) on ZrO₂(100) (polar orthorhombic hafnia structure)", "metal_structure": "α-arsenic", "model": "A clean film on a clean face, at 0 K. It is strained to a common cell with at least six of its atoms to a layer, and never to a smaller one or a multiple of that, even where the two lattices match, so it usually meets the face at many different sites. The work of adhesion is the work to part them, or twice the metal's surface energy if that is less. The contact angle follows from it by the Young–Dupré equation.", "method": "r²SCAN+rVV10 with PAW at 450 eV, in the DFT code. The learned potential PET-MAD searched for the face's reconstruction and the film's placing, and DFT relaxed the lowest that it found, with the ceramic's lower half held and the film's outer layers rigid. There is no dipole correction. Each material's crystal and surface energy, and an insulator's band edges, were calculated once beforehand, and aren't among this design's timed runs.", "check_against_measurements": {"summary": "The work of adhesion was compared with published wetting, mostly read at second hand (Harding 1970, Ogino 1973, Li 1992, Gladkikh 2015, and others). Nearly all is of liquid drops, whose works were divided by 0.78, the median ratio of the liquids' measured tensions to the calculated surface energies. On 46 pairs, changes were 0.73 J/m² off, against 0.84 for predicting none, but changes of substrate alone were no better than predicting none, and Fe, Co and Ni on silica came out about 1 J/m² too low. So the least change is supported only for a change of metal. A single contact angle, fitted to all pairs, does better, at 0.60. Pairs that reacted in the laboratory were left out, though some are allowed here, such as Ti on MgO. The angle was not scored, and the height and the barrier are unchecked. Three pairs that were found later, on Y₂O₃ and BaTiO₃, were missed by 0.4 to 0.6 J/m², and leave those figures nearly as they are. Only 16 of the listed crystals were compared, so the rest are unchecked, as are films of Sb, Bi and compounds.", "properties": {"work of adhesion": {"bar": "missed, with an error in a change of 0.73 J/m² where at most 0.45 was allowed, and 73% of signs right where 80% were needed", "least_change_taken_as_resolved": "0.8 J/m²"}}, "failed": {"a work of adhesion's change between two substrates": "an error in a change of 0.68 J/m², against a bar of 0.45 and 0.60 for predicting no change"}}, "warnings": ["To fit the cell, the film is strained by over 7% in one direction, far more than a thick film would hold. The work to part is that strained film's, while the metal's surface energy, which sets the contact angle and caps the work of adhesion, is the unstrained one.", "There is no spin–orbit coupling, which weakens the bonds of metallic bismuth, and lowers the conduction edge of a compound of lead or bismuth."], "work_of_adhesion_J_per_m2": 0.4, "work_to_part_J_per_m2": 0.4, "work_to_part_before_sides_relax_J_per_m2": 0.42, "work_to_part_by_PET_MAD_J_per_m2": 0.22, "given_back_as_sides_relax_J_per_m2": {"film": 0.01, "ceramic": 0.01}, "contact_angle_degrees": 74, "metal_surface_energy_J_per_m2": 0.31, "ceramic_surface_energy_mean_of_both_faces_J_per_m2": 1.82, "first_layer_above_highest_ceramic_atom_angstrom": 2.37, "first_layer_to_nearest_ceramic_atom": {"Bi–O": {"least_angstrom": 3.12, "mean_angstrom": 3.21, "film_atoms": 6, "film_atoms_near_the_least": 6, "near_means_within_angstrom": 0.35}, "Bi–Zr": {"least_angstrom": 3.38, "mean_angstrom": 3.57, "film_atoms": 6, "film_atoms_near_the_least": 6, "near_means_within_angstrom": 0.35}}, "in_the_top_angstrom_of_a_cell_of_the_bare_face": "2 O and 1 Zr", "area_angstrom2": 102.9, "film_principal_strains": [0.058, -0.0838], "angle_as_laid_between_film_shortest_in_plane_bond_and_face_shortest_repeat_degrees": 11.3, "k_mesh": [4, 2, 1], "electron_barrier_with_HSE06_edges_eV": 1.65, "ceramic_HSE06_gap_on_its_mesh_eV": 5.52, "barrier_range_over_the_middle_atoms_eV": 0.2, "barrier_definition": "The bulk's HSE06 conduction edge, lined up on the electrostatic potential at the slab's middle atoms, less the slab's r²SCAN+rVV10 Fermi level. The range is the span of those atoms' line-ups. That span is between single sites of a thin, relaxed slab, and isn't the mean's error. In 173 test designs the innermost atoms alone moved the mean by at most about 0.25 eV.", "bulk_HSE06_and_r2SCAN_edges_seconds_on_16_CPUs": 137, "crystals": ["ZrO₂ is indexed in Pca21, with a = 5.271 Å, b = 5.061 Å, c = 5.084 Å, as DFT relaxed it. It started from the Materials Project's entry mp-556605, which PET-MAD relaxed first.", "Bi is indexed in R-3m, with a = 4.521 Å, c = 12.034 Å, as DFT relaxed it. It started from the Crystallography Open Database's entry 9009658, which PET-MAD relaxed first."], "structure_relaxed_by_PET_MAD": {"cell_angstrom": [[5.061, 5.084, 0.0], [-10.123, 10.169, 0.0], [0.0, 0.0, 33.607]], "elements": ["O", "O", "O", "O", "O", "O", "O", "O", "Zr", "Zr", "Zr", "Zr", "Zr", "Zr", "Zr", "Zr", "O", "O", "O", "O", "O", "O", "O", "O", "O", "O", "O", "O", "O", "O", "O", "O", "Zr", "Zr", "Zr", "Zr", "Zr", "Zr", "Zr", "Zr", "O", "O", "O", "O", "O", "O", "O", "O", "O", "O", "O", "O", "O", "O", "O", "O", "Zr", "Zr", "Zr", "Zr", "Zr", "Zr", "Zr", "Zr", "O", "O", "O", "O", "O", "O", "O", "O", "O", "O", "O", "O", "O", "O", "O", "O", "Zr", "Zr", "Zr", "Zr", "Zr", "Zr", "Zr", "Zr", "O", "O", "O", "O", "O", "O", "O", "O", "Bi", "Bi", "Bi", "Bi", "Bi", "Bi", "Bi", "Bi", "Bi", "Bi", "Bi", "Bi", "Bi", "Bi", "Bi", "Bi", "Bi", "Bi", "Bi", "Bi", "Bi", "Bi", "Bi", "Bi", "Bi", "Bi", "Bi", "Bi", "Bi", "Bi", "Bi", "Bi", "Bi", "Bi", "Bi", "Bi"], "positions_angstrom": [[0.03, 6.371, 5.5], [-5.031, 6.371, 5.5], [-5.031, 11.456, 5.5], [0.03, 1.287, 5.5], [-2.561, 9.087, 5.714], [-7.622, 9.087, 5.714], [2.5, 4.002, 5.714], [-2.561, 4.002, 5.714], [-3.847, 7.648, 6.45], [-3.847, 12.732, 6.45], [1.214, 2.564, 6.45], [1.214, 7.648, 6.45], [-1.223, 10.267, 6.616], [-6.284, 10.267, 6.616], [3.838, 5.182, 6.616], [-1.223, 5.182, 6.616], [-2.308, 6.746, 7.29], [-2.308, 11.83, 7.29], [-7.37, 11.83, 7.29], [2.753, 6.746, 7.29], [-4.948, 8.94, 7.591], [-4.948, 14.025, 7.591], [0.113, 3.856, 7.591], [0.113, 8.94, 7.591], [-4.946, 6.406, 8.09], [-4.946, 11.491, 8.09], [0.116, 1.322, 8.09], [0.116, 6.406, 8.09], [-2.267, 9.384, 8.458], [-7.329, 9.384, 8.458], [2.794, 4.3, 8.458], [-2.267, 4.3, 8.458], [-1.218, 7.666, 9.055], [-6.279, 7.666, 9.055], [-6.279, 12.75, 9.055], [-1.218, 2.582, 9.055], [-3.898, 10.203, 9.337], [-8.959, 10.203, 9.337], [1.164, 5.119, 9.337], [-3.898, 5.119, 9.337], [-2.884, 6.916, 9.902], [-2.884, 12.0, 9.902], [-7.946, 12.0, 9.902], [2.177, 6.916, 9.902], [-0.193, 8.898, 10.425], [-5.254, 8.898, 10.425], [-5.254, 13.982, 10.425], [-0.193, 3.814, 10.425], [-0.193, 6.356, 10.615], [-5.254, 6.356, 10.615], [-5.254, 11.44, 10.615], [-0.193, 1.271, 10.615], [-2.867, 9.42, 11.123], [-7.929, 9.42, 11.126], [2.194, 4.333, 11.126], [-2.866, 4.332, 11.124], [-3.89, 7.653, 11.679], [-3.891, 12.736, 11.682], [1.17, 2.568, 11.682], [1.17, 7.652, 11.68], [-1.208, 10.19, 11.968], [-6.271, 10.192, 11.968], [3.851, 5.107, 11.966], [-1.208, 5.105, 11.967], [-2.28, 6.808, 12.594], [-2.278, 11.895, 12.606], [-7.342, 11.894, 12.61], [2.778, 6.808, 12.598], [-4.957, 8.921, 12.962], [-4.956, 14.007, 12.961], [0.113, 3.844, 12.962], [0.114, 8.926, 12.963], [-4.952, 6.372, 13.47], [-4.948, 11.462, 13.454], [0.11, 1.295, 13.438], [0.106, 6.372, 13.461], [-2.316, 9.269, 13.745], [-7.374, 9.274, 13.76], [2.748, 4.193, 13.771], [-2.315, 4.19, 13.764], [-1.255, 7.68, 14.395], [-6.303, 7.692, 14.4], [-6.291, 12.785, 14.402], [-1.243, 2.603, 14.395], [-3.853, 10.165, 14.577], [-8.913, 10.189, 14.576], [1.193, 5.08, 14.596], [-3.871, 5.061, 14.596], [-2.584, 6.522, 15.359], [-2.568, 11.595, 15.366], [-7.62, 11.609, 15.368], [2.5, 6.521, 15.36], [-0.012, 8.859, 15.561], [-5.04, 8.891, 15.566], [-5.026, 13.988, 15.563], [0.017, 3.769, 15.559], [-5.839, 12.348, 18.164], [-1.674, 13.243, 18.173], [-9.239, 15.818, 18.142], [-4.982, 16.64, 18.103], [-12.6, 19.204, 18.116], [-8.361, 20.022, 18.151], [-6.757, 14.861, 19.707], [-2.586, 15.7, 19.794], [-10.163, 18.274, 19.751], [-5.904, 19.078, 19.747], [-3.402, 11.438, 19.806], [-9.296, 22.502, 19.727], [-4.597, 13.628, 22.483], [-5.441, 9.391, 22.483], [-7.972, 17.017, 22.483], [-8.815, 12.78, 22.483], [-11.346, 20.407, 22.483], [-12.189, 16.17, 22.483], [-6.284, 11.933, 24.096], [-2.067, 12.78, 24.096], [-9.659, 15.322, 24.096], [-5.441, 16.17, 24.096], [-13.033, 18.712, 24.096], [-8.815, 19.559, 24.096], [-7.128, 14.475, 26.494], [-2.91, 15.322, 26.494], [-10.502, 17.865, 26.494], [-6.284, 18.712, 26.494], [-3.754, 11.086, 26.494], [-9.659, 22.102, 26.494], [-4.597, 13.628, 28.107], [-5.441, 9.391, 28.107], [-7.972, 17.017, 28.107], [-8.815, 12.78, 28.107], [-11.346, 20.407, 28.107], [-12.189, 16.17, 28.107]]}, "structure_relaxed_by_DFT": {"cell_angstrom": [[5.061, 5.084, 0.0], [-10.123, 10.169, 0.0], [0.0, 0.0, 33.607]], "elements": ["O", "O", "O", "O", "O", "O", "O", "O", "Zr", "Zr", "Zr", "Zr", "Zr", "Zr", "Zr", "Zr", "O", "O", "O", "O", "O", "O", "O", "O", "O", "O", "O", "O", "O", "O", "O", "O", "Zr", "Zr", "Zr", "Zr", "Zr", "Zr", "Zr", "Zr", "O", "O", "O", "O", "O", "O", "O", "O", "O", "O", "O", "O", "O", "O", "O", "O", "Zr", "Zr", "Zr", "Zr", "Zr", "Zr", "Zr", "Zr", "O", "O", "O", "O", "O", "O", "O", "O", "O", "O", "O", "O", "O", "O", "O", "O", "Zr", "Zr", "Zr", "Zr", "Zr", "Zr", "Zr", "Zr", "O", "O", "O", "O", "O", "O", "O", "O", "Bi", "Bi", "Bi", "Bi", "Bi", "Bi", "Bi", "Bi", "Bi", "Bi", "Bi", "Bi", "Bi", "Bi", "Bi", "Bi", "Bi", "Bi", "Bi", "Bi", "Bi", "Bi", "Bi", "Bi", "Bi", "Bi", "Bi", "Bi", "Bi", "Bi", "Bi", "Bi", "Bi", "Bi", "Bi", "Bi"], "positions_angstrom": [[0.03, 6.371, 5.5], [-5.031, 6.371, 5.5], [-5.031, 11.456, 5.5], [0.03, 1.287, 5.5], [-2.561, 9.087, 5.714], [-7.622, 9.087, 5.714], [2.5, 4.002, 5.714], [-2.561, 4.002, 5.714], [-3.847, 7.648, 6.45], [-3.847, 12.732, 6.45], [1.214, 2.564, 6.45], [1.214, 7.648, 6.45], [-1.223, 10.267, 6.616], [-6.284, 10.267, 6.616], [3.838, 5.182, 6.616], [-1.223, 5.182, 6.616], [-2.308, 6.746, 7.29], [-2.308, 11.83, 7.29], [-7.37, 11.83, 7.29], [2.753, 6.746, 7.29], [-4.948, 8.94, 7.591], [-4.948, 14.025, 7.591], [0.113, 3.856, 7.591], [0.113, 8.94, 7.591], [-4.946, 6.406, 8.09], [-4.946, 11.491, 8.09], [0.116, 1.322, 8.09], [0.116, 6.406, 8.09], [-2.267, 9.384, 8.458], [-7.329, 9.384, 8.458], [2.794, 4.3, 8.458], [-2.267, 4.3, 8.458], [-1.218, 7.666, 9.055], [-6.279, 7.666, 9.055], [-6.279, 12.75, 9.055], [-1.218, 2.582, 9.055], [-3.898, 10.203, 9.337], [-8.959, 10.203, 9.337], [1.164, 5.119, 9.337], [-3.898, 5.119, 9.337], [-2.884, 6.916, 9.902], [-2.884, 12.0, 9.902], [-7.946, 12.0, 9.902], [2.177, 6.916, 9.902], [-0.193, 8.898, 10.425], [-5.254, 8.898, 10.425], [-5.254, 13.982, 10.425], [-0.193, 3.814, 10.425], [-0.193, 6.356, 10.615], [-5.254, 6.356, 10.615], [-5.254, 11.44, 10.615], [-0.193, 1.271, 10.615], [-2.869, 9.426, 11.102], [-7.933, 9.428, 11.111], [2.191, 4.34, 11.11], [-2.868, 4.336, 11.109], [-3.895, 7.658, 11.699], [-3.898, 12.739, 11.699], [1.161, 2.569, 11.7], [1.163, 7.654, 11.699], [-1.216, 10.195, 11.979], [-6.284, 10.201, 11.98], [3.84, 5.112, 11.977], [-1.219, 5.108, 11.98], [-2.27, 6.823, 12.565], [-2.262, 11.921, 12.572], [-7.323, 11.923, 12.579], [2.789, 6.827, 12.573], [-4.958, 8.934, 12.95], [-4.953, 14.02, 12.949], [0.117, 3.859, 12.946], [0.115, 8.936, 12.949], [-4.949, 6.378, 13.462], [-4.94, 11.468, 13.445], [0.118, 1.302, 13.413], [0.107, 6.378, 13.458], [-2.332, 9.273, 13.703], [-7.377, 9.292, 13.746], [2.755, 4.213, 13.766], [-2.314, 4.203, 13.755], [-1.253, 7.702, 14.396], [-6.294, 7.713, 14.397], [-6.269, 12.806, 14.406], [-1.222, 2.615, 14.4], [-3.846, 10.167, 14.594], [-8.913, 10.212, 14.593], [1.203, 5.101, 14.617], [-3.859, 5.075, 14.616], [-2.6, 6.56, 15.319], [-2.559, 11.598, 15.311], [-7.631, 11.646, 15.313], [2.502, 6.556, 15.324], [-0.053, 8.887, 15.53], [-5.042, 8.886, 15.542], [-5.011, 13.989, 15.541], [0.042, 3.743, 15.526], [-5.879, 12.187, 17.93], [-1.803, 13.173, 17.975], [-9.363, 15.785, 17.928], [-5.054, 16.561, 17.798], [-12.68, 19.142, 17.867], [-8.412, 19.935, 17.961], [-6.828, 14.762, 19.396], [-2.709, 15.633, 19.569], [-10.276, 18.223, 19.55], [-5.963, 18.96, 19.519], [-3.478, 11.326, 19.623], [-9.385, 22.444, 19.492], [-4.535, 13.687, 22.108], [-5.379, 9.45, 22.108], [-7.91, 17.077, 22.108], [-8.753, 12.84, 22.108], [-11.284, 20.466, 22.108], [-12.127, 16.229, 22.108], [-6.222, 11.992, 23.721], [-2.005, 12.84, 23.721], [-9.597, 15.382, 23.721], [-5.379, 16.229, 23.721], [-12.971, 18.771, 23.721], [-8.753, 19.619, 23.721], [-7.066, 14.534, 26.12], [-2.848, 15.382, 26.12], [-10.44, 17.924, 26.12], [-6.222, 18.771, 26.12], [-3.692, 11.145, 26.12], [-9.597, 22.161, 26.12], [-4.535, 13.687, 27.732], [-5.379, 9.45, 27.732], [-7.91, 17.077, 27.732], [-8.753, 12.84, 27.732], [-11.284, 20.466, 27.732], [-12.127, 16.229, 27.732]]}, "run_times": ["search of a film's placings with PET-MAD (132 atoms): 114 s on 16 vCPUs (AMD EPYC).", "r²SCAN+rVV10 relaxation of a slab, 5 runs (36 to 132 atoms): 59 to 545 s each on 16 vCPUs (AMD EPYC, Intel Xeon).", "r²SCAN+rVV10 levels of a slab (132 atoms): 127 s on 16 vCPUs (Intel Xeon)."]}